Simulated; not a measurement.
{"formula": "Hf2ZrPd", "space_group": "P4/mmm", "property": "orbital make-up of the electronic states", "method": {"name": "r²SCAN, with Löwdin's projections of the states", "program": "our DFT code", "known_error": "In our tests on 61 crystals, our DFT code and VASP agreed within 0.05 eV on a centre and 1 point on a share nine times in ten, but another choice of orbitals often changes a share by 10 to 60% of itself, and typically moves a centre by 0.1 eV, or by 0.3 for an early metal's d and 0.7 for a metal's p."}, "notes": ["Our DFT code projects the states on free atoms' orbitals, made orthogonal by Löwdin's method, and our own script averages over energy, so counts and shares are approximate.", "A shell's centre is the mean energy of the middle 80% of its filled states, over all its element's atoms, and its marks are the means around their 10% and 90% points. Its count includes its share of the bonds, so a formally empty shell has one too.", "Energies are from the Fermi level, and states are counted down to −12 eV, or −17 for Hf 5d and Zr 4d. A shell may have gaps between its marks, so its centre is a mean and needn't be a level. Weight in a distant band can pull a mark far out, and the centre too.", "Densities of states are of both spins, and are converged to about 5%, except beside narrow peaks and in dips. Those at the Fermi level are averaged over about 0.1 eV, so beside a steep edge they take in its tail.", "The rest of the states lies in shells that aren't named, such as most elements' outer s, or in no orbital, as between the atoms. Most metals' empty p shells aren't projected on, so their neighbours' counts and shares take in part of that weight.", "These states are calculated without spin–orbit coupling, which would split Hf 5d."], "structure": {"cell": {"a": 3.27, "c": 7.551}, "sites": [["Hf", "2g", 0, 0, 0.2757], ["Zr", "1c", 0.5, 0.5, 0], ["Pd", "1d", 0.5, 0.5, 0.5]], "relaxed_in": "r²SCAN", "starting_structure": "a calculated one from the Alexandria database"}, "values": {"filled_shells": {"Hf 5d": {"electrons_per_atom": 2.9, "centre_eV": -1.86, "lower_mark_eV": -4.5, "upper_mark_eV": -0.3}, "Zr 4d": {"electrons_per_atom": 3.2, "centre_eV": -1.38, "lower_mark_eV": -3.0, "upper_mark_eV": -0.4}, "Pd 4d": {"electrons_per_atom": 9.2, "centre_eV": -4.0, "lower_mark_eV": -4.9, "upper_mark_eV": -2.4}}, "states_at_the_fermi_level_per_eV_per_atom": 0.79, "mean_states_per_eV_per_atom_in_ranges_from_the_fermi_level": {"−1.5 to 0 eV": 0.97, "−0.3 to 0 eV": 0.85, "0 to 0.3 eV": 0.86, "0 to 1.5 eV": 0.94}, "shares_at_the_fermi_level_percent": {"Hf 5d": 55, "Zr 4d": 20, "Pd 4d": 8, "the rest": 17}, "states_at_the_fermi_level_per_eV_per_atom_of_its_element": {"Hf 5d": 0.87, "Zr 4d": 0.62, "Pd 4d": 0.25}}, "ground_state": {"method": "r²SCAN", "program": "our DFT code", "energy_above_hull_meV_per_atom": 47, "magnetic_order": "none"}, "notes_on_the_results": {"notes": ["Within 1.5 eV of the Fermi level the density of states, per eV and atom and averaged over about 0.1 eV, is highest (1.29) at +1.45 eV. Within 1.5 eV of the Fermi level it is lowest (0.71) at +0.50 eV."]}, "run_times": {"this_property": ["Our DFT code, r²SCAN single point with density of states (4 atoms, 605 k-points, 3,600-point k-mesh for the density of states): 30 s on 4 vCPUs (AMD EPYC)."]}}